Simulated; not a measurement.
{"formula": "KYHg2F8", "space_group": "Pmmm", "property": "relaxed structure and formation energy", "method": {"name": "r²SCAN", "program": "our DFT code", "known_error": "On oxides and halides in our tests, it missed measured formation enthalpies by 0.07 eV per atom and volumes by 1% on average. Its competing phases and elements may have used any of our builds. Put on one zero, their energies agreed within 0.13 meV per atom in nine of ten, but about one magnetic run in fifty ended in another state."}, "notes": ["A learned potential took the relaxation's first steps, and DFT finished it. No distortion of lower symmetry was looked for, except any that an order of spins or orbitals brings, so the crystal may be unstable against one.", "The values with spin–orbit coupling rest on a further run, with no atom moved. All the others leave it out. In our tests on six compounds, our DFT code and VASP differed by 0.01 eV per atom on average in the coupling's effect on the formation energy.", "The hull is built from a list of measured and predicted phases of these elements, in the same method. Most of those were relaxed by a learned potential and then loosely by DFT, which in a few left the potential's cell as it was.", "In our tests the cohesive energies of 22 transition metals missed by 0.4 eV per atom on average, and a compound carries its elements' errors in proportion.", "A label such as F1 counts that element's sites, in the structure's order.", "The formation energy is relative to bcc K, hcp Y (ferromagnetic in r²SCAN, unlike the real metal; the moments lower that metal by about 40 meV per Y atom), solid Hg and F₂ molecules.", "Our list of phases has no other structure of this formula, so none was compared.", "The gap of a halide in r²SCAN is typically 25 to 35% too narrow, by our tests.", "With spin–orbit coupling a gap in r²SCAN is usually too narrow, so it needn't be nearer the real one than the gap without."], "structure": {"cell": {"a": 3.974, "b": 5.644, "c": 7.902}, "sites": [["K", "1a", 0, 0, 0], ["Y", "1c", 0, 0, 0.5], ["Hg", "2t", 0.5, 0.5, 0.2398], ["F", "2o", 0.5, 0.272, 0], ["F", "2p", 0.5, 0.2242, 0.5], ["F", "4u", 0, 0.2545, 0.2832]], "relaxed_in": "r²SCAN", "before_relaxation": {"source": "a calculated one from the Alexandria database", "space_group": "Pmmm", "cell": {"a": 4.038, "b": 5.736, "c": 8.046}, "sites": [["K", "1a", 0, 0, 0], ["Y", "1c", 0, 0, 0.5], ["Hg", "2t", 0.5, 0.5, 0.2393], ["F", "2o", 0.5, 0.2711, 0], ["F", "2p", 0.5, 0.2219, 0.5], ["F", "4u", 0, 0.2531, 0.2844]]}}, "values": {"formation_energy_eV_per_atom": -2.774, "energy_above_hull_meV_per_atom": 44, "cohesive_energy_eV_per_atom": 3.85, "band_gap_eV": 2.79, "gap_is_direct": false, "least_direct_gap_eV": 2.82, "density_g_per_cm3": 6.38, "volume_Å3_per_atom": 14.77, "magnetic_order": "none", "formation_energy_with_spin_orbit_eV_per_atom": -2.763, "band_gap_with_spin_orbit_eV": 2.66, "least_direct_gap_with_spin_orbit_eV": 2.68, "dimensions_of_bonding": 3, "is_polar": false, "nearest_neighbours_Å": {"Y–F": 2.24, "Hg–F": 2.29, "K–F": 2.51}, "neighbours": {"K": "8 F (4 at 2.51 and 4 at 2.66 Å) [KF₈ cube]", "Y": "8 F (4 at 2.24 and 4 at 2.36 Å) [YF₈ cube]", "Hg": "8 F (2 at 2.29, 4 at 2.45 and 2 at 2.58 Å) [HgF₈ cube]", "F1": "2 Hg at 2.29 Å and 2 K at 2.51 Å", "F2": "2 Y at 2.36 Å and 2 Hg at 2.58 Å", "F3": "1 Y at 2.24 Å, 2 Hg at 2.45 Å and 1 K at 2.66 Å"}, "shortest_distances_of_other_pairs_Å": {"Hg–Hg": 3.79, "K–Hg": 3.94, "K–Y": 3.95, "K–K": 3.97, "Y–Y": 3.97}, "lowest_mixture_of_other_formulas": [{"formula": "KY2F7", "space_group": "C2/m", "share_of_atoms": 0.417, "formation_energy_eV_per_atom": -4.224, "structure_is_from": "the Materials Project"}, {"formula": "HgF2", "space_group": "Fm-3m", "share_of_atoms": 0.375, "formation_energy_eV_per_atom": -1.614, "structure_is_from": "the Materials Project"}, {"formula": "KHgF3", "space_group": "Pmma", "share_of_atoms": 0.208, "formation_energy_eV_per_atom": -2.177, "structure_is_from": "Alexandria"}], "energy_above_that_mixture_meV_per_atom": 44}, "notes_on_the_results": {"notes": ["Through its 8 F, Y shares edges with 2 Y and 8 Hg. Through its 8 F, Hg shares edges with 4 Y and 4 Hg. That count leaves out K.", "No moments survive from a start with parallel spins.", "The band gap is indirect, from the zone-boundary point k = (0.5, 0, 0) to Γ. The least direct gap lies at Γ. Here k is in the reciprocal axes of the conventional cell."]}, "run_times": {"relaxation_and_ground_state": ["The learned potential PET-MAD, first guess at the structure, which DFT may not use (12 atoms): 14 s on 4 vCPUs (Intel Xeon).", "Our DFT code, r²SCAN single point, 3 runs (12 atoms): from 5 s (36 k-points) to 17 s (210 k-points) on 4 vCPUs (Intel Xeon), summing to 29 s.", "Our DFT code, r²SCAN relaxation (12 atoms, 48 k-points, 6 steps): 9 s on 4 vCPUs (Intel Xeon).", "Our DFT code, r²SCAN single point with band energies, 2 runs (12 atoms, 48 k-points): 7 s (bands at 8 k-points) and 12 s (bands at 88 k-points) on 4 vCPUs (Intel Xeon).", "Our DFT code, r²SCAN+SOC single point with band energies, 2 runs (12 atoms, 36 k-points): 7 s (bands at 13 k-points) and 7 s (with a search for the band edges over many further k-points) on 16 vCPUs (Intel Xeon).", "Together these used 8.5 vCPU-minutes."]}}